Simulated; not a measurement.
{"formula": "K2S", "space_group": "Fm-3m", "property": "relaxed structure and ground state", "method": {"name": "B3LYP", "program": "dft", "in_general": "The crystal is relaxed with density functional theory in a plane-wave PAW code, using B3LYP, a hybrid functional that was fitted to molecules, with a fifth of exact exchange, with spin. DFT starts from a learned potential's guess (PET-MAD or PET-OMat) where that lies near the starting structure, and from the starting structure too where the guess goes far. A few collinear magnetic orders are tried wherever a moment survives, and the relaxation keeps the starting symmetry unless such an order lowers it. All this is at 0 K, for perfectly ordered crystals, without zero-point energy, spin–orbit coupling, a Hubbard U or long-range dispersion forces. Here r²SCAN relaxes each crystal first and searches its magnetic orders. B3LYP then relaxes it again on a coarser k-mesh, and its energy is corrected to the usual mesh by the change that r²SCAN shows between the two. In HSE06, where we tested it, that leaves an error of about 2 meV per atom in an insulator, and up to 20 in a metal. Where both functionals give a crystal no moments and a gap of over 0.15 eV, and r²SCAN shows that the coarser mesh displaces its structure, that is corrected in the same way."}, "structure": {"cell": {"a": 7.497}, "sites": [["K", "8c", 0.25, 0.25, 0.25], ["S", "4a", 0, 0, 0]], "relaxed_in": "B3LYP", "starting_structure": "a measured one from the Crystallography Open Database", "before_relaxation": {"space_group": "Fm-3m", "cell": {"a": 7.391}, "sites": [["K", "8c", 0.25, 0.25, 0.25], ["S", "4a", 0, 0, 0]]}}, "values": {"volume_Å3_per_atom": 35.11, "density_g_per_cm3": 1.74, "formation_energy_eV_per_atom": -1.286, "band_gap_eV": 3.56, "least_direct_gap_eV": 3.72, "magnetic_order": "none"}, "measured": ["Measured at an unlisted temperature: a = 7.391 Å (Zintl et al., Zeitschrift für Elektrochemie und angewandte physikalische Chemie 40, 588, 1934; COD 1011375). Cells that old were often given in kX units, and so may be 0.2% too short. The relaxed volume is 4.4% larger."], "notes_on_the_results": {"notes": ["Relaxed K₂S: space group Fm-3m, 3 atoms in the primitive cell, 35.11 Å³ per atom, 1.74 g/cm³", "Neighbours: K has 4 S at 3.25 Å [KS₄ tetrahedron]. S has 8 K at 3.25 Å [SK₈ cube]. The shortest K–K distance is 3.75 Å.", "Formation energy: −1.286 eV per atom, from bcc K (space group Im-3m) and orthorhombic S₈ (space group Fddd).", "Magnetism: no moments.", "r²SCAN had relaxed the crystal to 33.85 Å³ per atom.", "Band gap (B3LYP): 3.56 eV, indirect, from X to Γ. The least direct gap is 3.72 eV, at Γ. On this structure r²SCAN's gap is 2.66 eV, and its least direct gap is 2.83 eV."]}, "run_times": {"this_calculation": ["r²SCAN single point, 4 runs (3 atoms): from 1 s (7×7×7 k-mesh) to 3 s (5×5×5 k-mesh, spin-polarised) on 4 vCPUs, summing to 7 s.", "r²SCAN relaxation (3 atoms, 5×5×5 k-mesh, 4 steps): 3 s on 4 vCPUs (AMD EPYC).", "B3LYP relaxation (3 atoms, 4×4×4 k-mesh, 4 steps): 24 s on 16 vCPUs (AMD EPYC).", "r²SCAN single point with band energies, 2 runs (3 atoms, 5×5×5 k-mesh): 1 s (bands at 30 k-points) and 1 s (bands at 5 k-points) on 4 vCPUs (AMD EPYC).", "B3LYP single point with band energies (3 atoms, 5×5×5 k-mesh, bands at 1 k-point): 10 s on 16 vCPUs (AMD EPYC).", "Together these used 9.9 vCPU-minutes."]}}